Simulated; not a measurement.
{"formula": "ZnV2O6", "space_group": "C2/m", "property": "effective masses", "method": {"name": "r²SCAN without spin–orbit coupling or phonons, as the bare bands' conductivity masses, averaged over each edge's carriers at 300 K", "program": "The DFT code and BoltzTraP2 26.3.1", "known_error": "We have no test on bands as narrow as its electrons', whose masses depend strongly on the functional, and whose real carriers often hop as small polarons, while in our tests the holes' masses of nine semiconductors were 13% off HSE06's."}, "notes": ["A carrier's mass is the harmonic mean over directions.", "The distance to the next band is the least at one k-point, among the states within 0.1 eV of the edge.", "Coordinates of k are in the reciprocal axes of the conventional cell.", "The remaining notes are on the crystal's structure and ground state.", "A measured crystal that otherwise matches it is reported with a distortion to a lower symmetry, which the calculated one lacks.", "In our tests on thirteen oxides of pentavalent V, the gap in r²SCAN was from 13% narrower than the measured one to 30% wider, and more often wider."], "values": {"electron_mass_mₑ": 3.8, "electron_masses_by_direction_mₑ": {"along b": 1.9, "at 9° from a": 5.2, "at 9° from the normal to the ab plane": 13}, "electron_density_of_states_mass_mₑ": 11, "effective_density_of_conduction_states_at_300_K_per_cm3": 8.8e+20, "conduction_bottom_at": "near k = (0.53, 0.38, −0.52)", "distance_to_the_next_conduction_band_eV": 0.02, "hole_mass_mₑ": 1.5, "hole_masses_by_direction_mₑ": {"at 6° from a": 0.98, "at 6° from the normal to the ab plane": 1.4, "along b": 3.8}, "hole_density_of_states_mass_mₑ": 2.8, "effective_density_of_valence_states_at_300_K_per_cm3": 1.2e+20, "valence_top_at": "zone-boundary point k = (0.5, 0.5, −0.5)", "distance_to_the_next_valence_band_eV": 0.54}, "structure": {"cell": {"a": 9.265, "b": 3.478, "c": 6.633, "beta": 110.35}, "sites": [["Zn", "2a", 0, 0, 0], ["V", "4i", 0.1958, 0, 0.6607], ["O", "4i", 0.0379, 0, 0.7276], ["O", "4i", 0.3059, 0, 0.4325], ["O", "4i", 0.3458, 0, 0.8888]], "relaxed_in": "r²SCAN", "starting_structure": "a measured one from the Crystallography Open Database"}, "ground_state": {"method": "r²SCAN", "program": "dft", "energy_above_hull_meV_per_atom": 4, "magnetic_order": "none"}, "notes_on_the_results": {"notes": ["The remaining notes are on the crystal's structure and ground state.", "The crystal's relaxation began in space group C2 with 9 atoms in the primitive cell, and ended within 0.03 Å of the higher symmetry of space group C2/m."]}, "run_times": {"this_property": ["r²SCAN single point with band energies, 2 runs (9 atoms, 108 k-points): 11 s (bands at 1 k-point) and 36 s (bands at 164 k-points) on 4 vCPUs (Intel Xeon).", "r²SCAN single point with band energies, 4 runs (9 atoms, 108 k-points): from 7 s (bands at 320 k-points) to 15 s (bands at 280 k-points) on 16 vCPUs, summing to 44 s.", "BoltzTraP2, band interpolation and Boltzmann transport (9 atoms, 5 bands, 683 irreducible k-points): 17 s on 4 vCPUs (AMD EPYC).", "Together these used 16 vCPU-minutes."]}}